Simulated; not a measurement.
{"formula": "Ag2SeF6", "space_group": "C2/m", "property": "Seebeck coefficient against doping and temperature", "of": {"carriers": "electrons"}, "method": {"name": "Boltzmann equation at a constant relaxation time, on HSE06's bands with spin–orbit coupling, as our own script fitted them to its levels and r²SCAN's", "program": "The DFT code and BoltzTraP2 26.3.1", "known_error": "In our only tests with gaps over 1 eV in r²SCAN, on three oxides and TiCoSb, whose gaps reach 2.2 eV, it fell short of all 14 measured coefficients, typically by a third."}, "notes": ["BoltzTraP2 interpolated the bands from 356 k-points that symmetry leaves distinct, and misses further points near the edges by about 1 meV.", "Each mass is that of one parabolic band with as many electrons and the same conductivity or Seebeck coefficient.", "The values without an axis are for grains of all orientations side by side. In so low a symmetry the axes are the conductivity's principal ones, which are found anew at each doping and temperature.", "While one sign of carrier conducts, the coefficient depends on how the relaxation time changes with energy, and not on its length. The second set of values has scattering in proportion to the density of states, which in doped crystals missed measurements by more, nearly always falling short, and sometimes had the wrong sign.", "Doping only moves the Fermi level in the static crystal's bands, which is crude at 10²¹ per cm³. Phonon drag and polarons are left out, and whether the crystal can be so doped or so heated isn't calculated.", "The remaining notes are on the crystal's structure and ground state.", "r²SCAN puts Cu's and Ag's filled d levels too high, so such a compound's gap is typically 1 to 2 eV too narrow, and can close."], "structure": {"cell": {"a": 6.747, "b": 7.323, "c": 5.803, "beta": 113.77}, "sites": [["Ag", "4i", 0.3525, 0, 0.6293], ["Se", "2a", 0, 0, 0], ["F", "4i", 0.2938, 0, 0.0199], ["F", "8j", 0.0867, 0.1786, 0.2724]], "relaxed_in": "r²SCAN", "starting_structure": "a calculated one from the Alexandria database"}, "values": {"net_doping_per_cm3": [1e+18, 1e+19, 1e+20, 1e+21], "seebeck_coefficient_microvolt_per_K": {"300 K": [-554, -359, -191, -92], "600 K": [-702, -505, -314, -153], "900 K": [-767, -569, -373, -188]}, "seebeck_coefficient_with_scattering_by_density_of_states_microvolt_per_K": {"300 K": [-465, -270, -95, -18], "600 K": [-583, -385, -196, -68], "900 K": [-667, -469, -276, -122]}, "seebeck_coefficient_by_axis_microvolt_per_K": {"best conducting": {"300 K": [-552, -357, -188, -93], "600 K": [-700, -503, -312, -153], "900 K": [-765, -567, -371, -186]}, "second": {"300 K": [-555, -361, -196, -98], "600 K": [-711, -513, -323, -160], "900 K": [-776, -578, -382, -196]}, "third": {"300 K": [-559, -364, -193, -79], "600 K": [-692, -495, -303, -138], "900 K": [-756, -558, -362, -179]}}, "conductivity_over_relaxation_time_1e18_per_ohm_m_s": {"300 K": [0.023, 0.23, 2.2, 17], "600 K": [0.018, 0.18, 1.8, 15], "900 K": [0.015, 0.15, 1.5, 14]}, "conductivity_over_relaxation_time_by_axis_1e18_per_ohm_m_s": {"best conducting": {"300 K": [0.037, 0.37, 3.5, 27], "600 K": [0.029, 0.29, 2.8, 24], "900 K": [0.024, 0.24, 2.4, 21]}, "second": {"300 K": [0.02, 0.2, 1.9, 17], "600 K": [0.017, 0.17, 1.7, 15], "900 K": [0.015, 0.15, 1.5, 14]}, "third": {"300 K": [0.011, 0.11, 1.1, 8.4], "600 K": [0.0088, 0.087, 0.85, 6.9], "900 K": [0.0069, 0.069, 0.68, 5.9]}}, "fermi_level_above_the_conduction_band_bottom_eV": {"300 K": [-0.1, -0.03, 0.04, 0.16], "600 K": [-0.27, -0.15, -0.03, 0.13], "900 K": [-0.48, -0.3, -0.12, 0.09]}, "conductivity_mass_in_electron_masses": {"300 K": [1.2, 1.2, 1.3, 1.6], "600 K": [1.5, 1.5, 1.6, 1.8], "900 K": [1.8, 1.9, 1.9, 2.1]}, "seebeck_mass_in_electron_masses": {"300 K": [1.6, 1.6, 1.9, 3.3], "600 K": [2.5, 2.5, 2.6, 3.1], "900 K": [2.8, 2.8, 2.8, 2.9]}, "highest_power_factor_over_relaxation_time_1e10_W_per_m_K2_s": {"300 K": 15, "600 K": 36, "900 K": 48}, "doping_at_that_power_factor_per_cm3": {"300 K": 1e+21, "600 K": 1e+21, "900 K": 1e+21}, "seebeck_coefficient_at_that_power_factor_microvolt_per_K": {"300 K": -92, "600 K": -153, "900 K": -188}, "with_a_coefficient_of_at_least_100_microvolt_per_K": {"highest_power_factor_over_relaxation_time_1e10_W_per_m_K2_s": {"300 K": 15}, "doping_at_that_power_factor_per_cm3": {"300 K": 8e+20}, "seebeck_coefficient_at_that_power_factor_microvolt_per_K": {"300 K": -101}}, "gap_of_these_bands_eV": 3.88}, "ground_state": {"method": "r²SCAN", "program": "dft", "energy_above_hull_meV_per_atom": 56, "magnetic_order": "none"}, "notes_on_the_results": {"notes": ["The bands are r²SCAN's, corrected by a fit to HSE06's own levels at 45 k-points. Near the edges the fit misses a point that is left out of it by about 4 meV, on average.", "The bands have a gap of 3.88 eV, against a gap of 2.70 eV in r²SCAN with spin–orbit coupling.", "Within 0.3 eV of their bottom, the conduction bands have minima at the zone-boundary point k = (0, 0, 0.5) (one valley) and at the zone-boundary point k = (0.5, 0.5, 0) (2 valleys, 0.09 eV higher). Here k is in the reciprocal axes of the conventional cell. Valleys with a barrier of under 15 meV between them count as one.", "The highest power factor is sought among the dopings of 10¹⁷ to 10²¹ per cm³ that give the coefficient the carriers' own sign, and leave the Fermi level within 0.5 eV of the gap. At 300, 600 and 900 K it is still rising at one of those limits. At 300 K its coefficient is under 100 μV/K in size, so the carriers' own conduction of heat would leave a poor thermoelectric."]}, "run_times": {"this_property": ["r²SCAN+SOC single point with band energies, 5 runs (9 atoms, 100 k-points): from 5 s (bands at 15 k-points) to 18 s (bands at 149 k-points) on 16 vCPUs (AMD EPYC), summing to 55 s.", "Gaussian-process model of a hybrid's correction to the bands, 3 runs: 1 to 2 s each on 4 vCPUs, summing to 4 s.", "HSE06+SOC single point with band energies, 2 runs (9 atoms, 45 k-points, light settings): 41 s (bands at 18 k-points) and 66 s (bands at 12 k-points) on 16 vCPUs.", "BoltzTraP2, band interpolation and Boltzmann transport (9 atoms, 7 bands, 356 irreducible k-points): 4 s on 4 vCPUs (AMD EPYC).", "BoltzTraP2, band interpolation and search for valleys (9 atoms, 7 bands, 356 irreducible k-points): 2 s on 4 vCPUs (AMD EPYC).", "Together these used 44 vCPU-minutes."]}}